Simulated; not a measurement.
{"formula": "Sc6Pd5Ag", "space_group": "Immm", "property": "electric field gradients and quadrupole couplings", "method": {"name": "r²SCAN", "program": "our DFT code", "known_error": "In our tests on 74 crystals, 83 quadrupole couplings of various elements lay typically 10% from the measured ones, and within 25% four times in five, though small ones can be far off."}, "notes": ["The gradients are for atoms at rest. Vzz is the tensor's principal value of largest size. A coupling is the size of eQVzz/h, for the isotope's tabulated quadrupole moment Q (Stone, IAEA, INDC(NDS)-0833, 2021). A site's number counts its element's sites in the structure's order."], "caution": "Some of these results are doubtful; see the notes after them.", "values": {"sites": {"Sc1": {"Vzz_1e21_V_per_m2": -0.39, "asymmetry": 0.51, "Vzz_axis": "along c", "isotope": "45Sc", "quadrupole_coupling_size_MHz": 2.09, "highest_NQR_line_MHz": 0.437}, "Sc2": {"Vzz_1e21_V_per_m2": 0.41, "asymmetry": 0.38, "Vzz_axis": "along its bonds to Ag and Pd", "isotope": "45Sc", "quadrupole_coupling_size_MHz": 2.21, "highest_NQR_line_MHz": 0.465}, "Pd1": {"Vzz_1e21_V_per_m2": 1.21, "asymmetry": 0.33, "isotope": "105Pd", "quadrupole_coupling_size_MHz": 19.3, "highest_NQR_line_MHz": 5.67}, "Pd2": {"Vzz_1e21_V_per_m2": null}, "Pd3": {"Vzz_1e21_V_per_m2": null}, "Ag": {"Vzz_1e21_V_per_m2": null}}}, "structure": {"cell": {"a": 4.68, "b": 6.654, "c": 14.013}, "sites": [["Sc", "4g", 0, 0.2432, 0], ["Sc", "8l", 0, 0.2533, 0.3307], ["Pd", "2b", 0, 0.5, 0.5], ["Pd", "4i", 0, 0, 0.1678], ["Pd", "4j", 0.5, 0, 0.3361], ["Ag", "2c", 0.5, 0.5, 0]], "relaxed_in": "r²SCAN", "starting_structure": "a calculated one from the Alexandria database"}, "ground_state": {"method": "r²SCAN", "program": "our DFT code", "energy_above_hull_meV_per_atom": 5, "magnetic_order": "none"}, "notes_on_the_results": {"notes": ["In 10²¹ V/m², Vzz comes out as −0.35 (asymmetry 0.25) at Pd2, −0.81 (asymmetry 0.12) at Pd3 and +0.35 (asymmetry 0.71) at Ag. That isn't given as a value, since it changes much with the k-points.", "At Sc1, a coarser mesh of k-points changes the gradient by 21%.", "At Sc2, a coarser mesh of k-points changes the gradient by 17%.", "The gradient at Pd1 is what is left of large parts that cancel. In our repeats of gradients over 0.3 × 10²¹ V/m² that passed our other checks, our DFT code's and VASP's sizes differed by over a quarter at 3 of 36 sites of Pd and 12 of 55 of Pt.", "At Pd1, a coarser mesh of k-points may change the gradient by up to a quarter, or by 0.04 × 10²¹ V/m² where it is small."]}, "run_times": {"this_property": ["Our DFT code, r²SCAN single point with electric field gradients, 2 runs (12 atoms): 11 s (432 k-points) and 19 s (960 k-points) on 16 vCPUs (AMD EPYC)."]}}